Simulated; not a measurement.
{"formula": "HoAgTe2", "space_group": "P-42_1m", "property": "phonon spectrum", "method": {"name": "harmonic phonons by finite displacements in r²SCAN+rVV10", "program": "Our DFT code for the forces and phonopy 4.13 for the interpolation, with our own scripts for the force constants and sums", "known_error": "In our tests of r²SCAN on insulators without moments, the highest optical frequency at Γ, without any longitudinal shift, was typically 1.3% from the measured one (91 crystals) and the entropy at 298 K 1.2% (62), with nine in ten within about 6 and 4%, but one soft polar mode was 30% too low."}, "notes": ["The force constants are from frozen waves at 6 distinct wavevectors, on a superlattice that is at least 9 Å across.", "The LO–TO splitting is from Born charges and ε∞ found by perturbation theory in our DFT code with r²SCAN.", "The optical frequencies at Γ are without the shift of the longitudinal modes.", "On a superlattice under 10 Å across the displacements may be off by 5% or more, since it has few of the long waves on which they rest.", "The sums over the modes are given whether or not the crystal survives to each temperature, and leave out anharmonicity and thermal expansion.", "The sums also lack the part of the 4f electrons that are held in the core.", "An instability between the calculated wavevectors could be missed, as could a weak one to a uniform strain.", "The Debye temperature is that of a Debye spectrum with the same mean frequency, and can lie far from the usual one, which rests on the sound waves.", "The dispersion's lines are in the reciprocal axes of the conventional cell, and run from Γ up to the wave that doubles the primitive cell. A point with * is interpolated, which is least sure for the lowest branches, and can make a real mode imaginary. At ζ = 0 the longitudinal modes have their shift for that direction. On a superlattice under 10 Å across, a low mode with * can be off by half or more, as one was in our test of HfVGe.", "Our tests of these vibrations against measurement had no crystal with a partly filled 4f shell in the core.", "The values leave out spin–orbit coupling.", "The remaining notes are on the crystal's structure and ground state.", "Ho is calculated as trivalent, with its 4f electrons held in the core, so their moment and levels are left out. Its PAW file is pslibrary's, regenerated with an added f projector that was set by agreement with VASP.", "r²SCAN+rVV10 puts Cu's and Ag's filled d levels too high, so such a compound's gap is typically 0.6 to 1.1 eV too narrow, and can close.", "The ground state's values with spin–orbit coupling are our DFT code's without it, plus the changes that VASP finds in r²SCAN, since our DFT code can't add it with our PAW files that hold 4f electrons in the core."], "caution": "The crystal's structure or ground state is in some doubt; see the notes after the results.", "values": {"has_imaginary_modes": false, "highest_frequency_cm-1": 170, "optical_frequencies_at_gamma_cm-1": [39, 39, 40, 55, 68, 68, 76, 84, 103, 103, 113, 113, 113, 117, 128, 128, 130, 133, 144, 144, 154], "highest_longitudinal_frequency_at_gamma_cm-1": 169, "frequencies_at_zone_boundary_cm-1": {"A": [31, 31, 35, 35, 64, 64, 67, 67, 75, 75, 82, 82, 97, 97, 115, 115, 128, 128, 129, 129, 145, 145, 152, 152], "R": [35, 35, 42, 42, 51, 51, 57, 57, 72, 72, 98, 98, 107, 107, 113, 113, 125, 125, 136, 136, 138, 138, 152, 152], "X": [35, 35, 36, 36, 53, 53, 71, 71, 73, 73, 78, 78, 104, 104, 113, 113, 123, 123, 129, 129, 139, 139, 167, 167], "M": [36, 36, 36, 36, 39, 39, 55, 55, 82, 82, 95, 95, 107, 107, 117, 117, 127, 127, 128, 128, 142, 142, 149, 149], "Z": [36, 36, 43, 43, 43, 65, 71, 71, 79, 79, 82, 92, 96, 106, 116, 116, 122, 129, 129, 132, 144, 145, 145, 156]}, "dispersion_cm-1": {"(ζ, 0, 0)": {"ζ = 0": [0, 0, 0, 39, 40, 40, 55, 68, 69, 76, 84, 103, 103, 113, 113, 117, 123, 128, 128, 130, 133, 145, 154, 169], "ζ = 1/8*": [10, 14, 18, 40, 41, 43, 54, 67, 68, 76, 86, 101, 102, 112, 113, 118, 122, 126, 127, 130, 135, 143, 157, 169], "ζ = 1/4*": [20, 25, 32, 40, 46, 49, 53, 65, 69, 76, 88, 97, 98, 110, 112, 120, 120, 124, 127, 130, 137, 141, 161, 169], "ζ = 3/8*": [29, 32, 38, 39, 50, 54, 63, 63, 71, 75, 82, 89, 100, 108, 112, 116, 122, 124, 127, 130, 138, 140, 164, 168], "ζ = 1/2": [35, 35, 36, 36, 53, 53, 71, 71, 73, 73, 78, 78, 104, 104, 113, 113, 123, 123, 129, 129, 139, 139, 167, 167]}, "(ζ, ζ, 0)": {"ζ = 0": [0, 0, 0, 39, 40, 40, 55, 68, 69, 76, 84, 103, 103, 113, 113, 117, 123, 128, 128, 130, 133, 145, 154, 169], "ζ = 1/8*": [13, 15, 27, 39, 41, 47, 54, 65, 70, 77, 88, 96, 104, 112, 114, 118, 121, 124, 128, 130, 135, 144, 155, 169], "ζ = 1/4*": [24, 27, 39, 39, 42, 51, 59, 67, 72, 76, 81, 93, 106, 111, 115, 115, 119, 125, 129, 130, 137, 144, 154, 167], "ζ = 3/8*": [31, 35, 37, 39, 40, 48, 56, 57, 78, 81, 89, 95, 107, 109, 114, 116, 123, 126, 128, 129, 139, 143, 151, 158], "ζ = 1/2": [36, 36, 36, 36, 39, 39, 55, 55, 82, 82, 95, 95, 107, 107, 117, 117, 127, 127, 128, 128, 142, 142, 149, 149]}, "(0, 0, ζ)": {"ζ = 0": [0, 0, 0, 39, 39, 40, 55, 68, 68, 76, 84, 103, 103, 113, 113, 113, 128, 128, 130, 133, 145, 145, 148, 163], "ζ = 1/8*": [16, 16, 28, 39, 39, 41, 60, 69, 69, 77, 86, 100, 100, 112, 113, 113, 128, 128, 130, 132, 145, 145, 148, 162], "ζ = 1/4*": [29, 29, 39, 39, 42, 51, 70, 70, 70, 80, 89, 92, 92, 111, 114, 114, 128, 129, 129, 131, 145, 145, 146, 160], "ζ = 3/8*": [36, 36, 40, 40, 43, 62, 71, 71, 81, 83, 83, 84, 94, 108, 116, 116, 124, 129, 129, 131, 144, 145, 145, 157], "ζ = 1/2": [36, 36, 43, 43, 43, 65, 71, 71, 79, 79, 82, 92, 96, 106, 116, 116, 122, 129, 129, 132, 144, 145, 145, 156]}}, "density_of_states": {"bin_width_cm-1": 10, "percent_of_modes": [0, 0, 1, 11, 8, 7, 6, 7, 5, 5, 6, 9, 11, 7, 7, 6, 2]}, "mean_frequency_cm-1": 93, "mean_frequency_by_element_cm-1": {"Ag": 69, "Ho": 92, "Te": 106}, "debye_temperature_of_the_mean_frequency_K": 179, "widest_gap_cm-1": 0, "zero_point_energy_meV_per_atom": 17.4, "vibrational_free_energy_meV_per_atom": {"50 K": 16, "100 K": 7, "200 K": -25, "298 K": -69, "600 K": -249, "1000 K": -548}, "vibrational_entropy_J_per_K_mol_atoms": {"50 K": 9.9, "100 K": 22.5, "200 K": 38.2, "298 K": 47.9, "600 K": 65.2, "1000 K": 77.9}, "isochoric_heat_capacity_J_per_K_mol_atoms": {"50 K": 14.3, "100 K": 21.1, "200 K": 23.9, "298 K": 24.5, "600 K": 24.8, "1000 K": 24.9}, "isochoric_specific_heat_at_298_K_J_per_g_K": 0.185, "mean_on_site_force_constant_N_per_m": {"Ag": 36, "Ho": 98, "Te": 96}, "rms_displacement_along_one_axis_at_298_K_Å": {"Ag": 0.157, "Ho": 0.106, "Te": 0.108}, "rms_displacement_along_one_axis_at_0_K_Å": {"Ag": 0.053, "Ho": 0.038, "Te": 0.04}, "rms_displacement_by_axis_at_298_K_Å": {"Ag": {"c": 0.159, "perpendicular to c": 0.157}, "Ho": {"c": 0.105, "perpendicular to c": 0.106}, "Te": {"c": 0.107, "perpendicular to c": 0.109}}}, "structure": {"cell": {"a": 7.072, "c": 4.604}, "sites": [["Ag", "2a", 0, 0, 0], ["Ho", "2c", 0, 0.5, 0.1961], ["Te", "4e", 0.2028, 0.7028, 0.7096]], "relaxed_in": "r²SCAN+rVV10", "starting_structure": "a calculated one from the Materials Project"}, "ground_state": {"method": "r²SCAN+rVV10", "program": "our DFT code", "energy_above_hull_meV_per_atom": 0, "magnetic_order_without_4f_moments": "none"}, "notes_on_the_results": {"notes": ["The zone's boundary is listed only where a wave doubles the cell. The softest mode there has 45% of its kinetic energy on Te, 33% on Ho and 22% on Ag.", "The spectrum has no gap wider than 6 cm⁻¹.", "The remaining notes are on the crystal's structure and ground state.", "Learned potentials relaxed some other structures of this formula and put them higher, and DFT didn't calculate them, so one may still be lower."]}, "run_times": {"this_property": ["Our DFT code, r²SCAN+rVV10 single point (8 atoms, 128 k-points): 21 s on 4 vCPUs (AMD EPYC).", "Our DFT code, r²SCAN+rVV10 single point, 33 runs: from 10 s (8 atoms, 128 k-points) to 41 s (16 atoms, 64 k-points) on 16 vCPUs (AMD EPYC), summing to 13 min.", "Our DFT code, r²SCAN DFPT permittivity and Born charges with their ground state (8 atoms, 90 k-points, 1,400-point k-mesh for the field's response in a reduced basis): 2.3 min on 16 vCPUs (AMD EPYC).", "phonopy, phonon spectrum and thermal properties from given force constants (8 atoms): 2 s on 4 vCPUs (AMD EPYC).", "phonopy, phonon density of states from given force constants (8 atoms): 2 s on 4 vCPUs (AMD EPYC).", "phonopy, phonon dispersion from given force constants (8 atoms): 2 s on 4 vCPUs (AMD EPYC).", "Together these used 4.0 vCPU-hours."]}}